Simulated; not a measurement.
{"formula": "SrCl2", "space_group": "Fm-3m", "property": "spin–orbit splittings at the band edges", "method": {"name": "r²SCAN with spin–orbit coupling", "program": "dft", "known_error": "In our tests on 11 semiconductors with no atom heavier than tellurium, r²SCAN's split-off energies were typically 5% under the measured ones (in Carrier and Wei, arXiv:cond-mat/0403409), while its gaps are usually too narrow, and its spin splittings have had only one test against measurement (Sakano et al., arXiv:1205.3005)."}, "notes": ["The bands, and so the gap, were made self-consistent with spin–orbit coupling, with no atom moved.", "The crystal has an inversion, which with time reversal keeps every level twofold, so no band's spins are split.", "The remaining notes are on the crystal's structure and ground state.", "A real form can lie above another if it is made at high pressure or temperature. DFT can also misrank two forms, as r²SCAN puts rutile above anatase, and hcp Co above bcc.", "The gap of a halide in r²SCAN+rVV10 is typically 25 to 35% too narrow, by our tests."], "caution": "The crystal's structure or ground state is in some doubt; see the notes after the results.", "values": {"r²SCAN_gap_without_the_coupling_eV": 5.98, "r²SCAN_gap_with_the_coupling_eV": 5.98, "valence_top_at": "X", "conduction_bottom_at": "X", "valence_spin_splitting_meV": 0, "valence_spin_splitting_coefficient_α_eV_Å": 0, "conduction_spin_splitting_meV": 0, "conduction_spin_splitting_coefficient_α_eV_Å": 0}, "measured": ["Measured: band gap 7.5 eV (Cl K and L2).", "Measured: band gap 7.5 eV."], "structure": {"cell": {"a": 6.951}, "sites": [["Sr", "4a", 0, 0, 0], ["Cl", "8c", 0.25, 0.25, 0.25]], "relaxed_in": "r²SCAN+rVV10", "starting_structure": "a measured one from the Crystallography Open Database"}, "ground_state": {"method": "r²SCAN+rVV10", "program": "dft", "energy_above_hull_meV_per_atom": 9, "magnetic_order": "none"}, "notes_on_the_results": {"notes": ["Without the coupling, neither edge is a threefold level that lies clear of the other bands, so no split-off energy is given.", "The remaining notes are on the crystal's structure and ground state.", "The crystal lies 9 meV per atom above another structure of this formula, one built by analogy with a form of EuCl₂, in space group Pnma."]}, "run_times": {"this_property": ["r²SCAN single point, 2 runs (3 atoms): 5 s (5×5×5 k-mesh) and 5 s (432 k-points) on 4 vCPUs (AMD EPYC).", "r²SCAN single point with band energies, 3 runs (3 atoms, 5×5×5 k-mesh): from 3 s (bands at 6 k-points) to 5 s (bands at 47 k-points) on 4 vCPUs (AMD EPYC), summing to 12 s.", "r²SCAN+SOC single point with band energies (3 atoms, 5×5×5 k-mesh, with a search for the band edges over many further k-points): 8 s on 4 vCPUs (AMD EPYC).", "Together these used 2.0 vCPU-minutes."]}}